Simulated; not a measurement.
{"material": "amorphous Zr₀.₇Ti₀.₃O₂ on GaN", "family": "amorphous insulators on GaN and silicon carbide", "design": {"channel": "GaN", "host": "Zr", "guest": "Ti", "share": 0.3, "nitrogen": 0}, "what": "one periodic stack of amorphous Zr₀.₇Ti₀.₃O₂ and GaN(0001), with two interfaces", "formula": "Ga120Ti11Zr25H18N120O81", "method": "Quenched from the melt with the learned potential PET-MAD, and partly relaxed in r²SCAN with the channel's inner planes held. The barriers use this stack's line-up, HSE06 edges for the channel, and dielectric-dependent PBE0 edges for the vibrating glass. The channel is two mirrored halves, whose backs are capped with hydrogen and face each other across a gap.", "check_against_measurements": {"summary": "Barriers for holes were compared with 18 photoemission values from three groups, mostly of simple oxides on GaN. A change of insulator within one group's values was 0.63 eV off, against 1.03 eV for predicting no change, but among the metal oxides alone it was hardly better than predicting no change. Barriers for electrons failed the same check (1.6 eV off, no better than no change), and oxynitrides, the interface's own dipole and the other properties are unchecked.", "properties": {"barrier for holes": {"bar": "missed, with an error in a change of 0.63 eV, where 0.5 was allowed and predicting no change gives 1.03", "least_change_taken_as_resolved": "0.65 eV"}}, "failed": {"barrier for electrons": "an error in a change of 1.63 eV, against a bar of 0.50 and 1.60 for predicting no change"}}, "known_limit": "Against 12 measured cases on GaN and SiC, ten of this method's conduction edges were within about 0.8 eV, as often high as low. MgO's was about 3 eV too low, and that of an oxide of Al and Ti 1.5 eV too high. So a change in the barrier for electrons between insulators was no better than predicting none.", "caveats": ["By our own rule, a cell is partly crystallised if its cations' strongest Bragg peak is over half a perfect crystal's. Glassy ones have 0.15 to 0.4 of it, and some lie between.", "The hybrid's gaps of these glasses can miss those of real films by about 2 eV either way. Silica's is 9.9 eV against a measured 8.9 (Afanas'ev and Stesmans, 2000), and MgO's barriers on GaN are 2.3 eV for holes and 0.1 for electrons, against a measured 1.2 and 2.8 (Supardan and colleagues, 2019)."], "against_photoemission": "This very pair wasn't compared. In the check's ZrO₂ on GaN, the insulator's conduction edge over the channel's valence edge is 0.32 eV below one group's measured value, and the barrier for holes is 0.75 eV above one group's measured value. This design may miss by another amount.", "quench_ps": 13.8, "partly_crystallised": false, "strongest_bragg_peak_of_the_cations": 0.256, "barriers_ev": {"electrons": 0.978, "holes": 0.844}, "r2scan_gap_at_one_k_point_ev": 2.373, "largest_force_left_ev_angstrom": 0.044, "structure_from_learned_potential": {"lattice_angstrom": [[9.567, 5.524, 0.0], [-9.567, 5.524, 0.0], [0.0, 0.0, 46.321]], "sites_fractional": [["Ga", 0.9989, 0.4991, 0.6066], ["Ga", 0.1666, 0.8348, 0.6056], ["Ga", 0.001, 0.0038, 0.6068], ["Ga", 0.1692, 0.3364, 0.6074], ["Ga", 0.3297, 0.6667, 0.6082], ["Ga", 0.332, 0.1676, 0.6042], ["Ga", 0.4962, 0.5022, 0.6054], ["Ga", 0.6691, 0.838, 0.604], ["Ga", 0.4951, 0.9988, 0.6043], ["Ga", 0.6632, 0.3271, 0.6063], ["Ga", 0.8324, 0.6587, 0.6038], ["Ga", 0.8364, 0.1701, 0.6051], ["N", 0.1643, 0.6666, 0.5926], ["N", 0.3293, 0.9996, 0.5903], ["N", 0.1647, 0.17, 0.5917], ["N", 0.3313, 0.5026, 0.592], ["N", 0.4976, 0.8311, 0.5927], ["N", 0.5014, 0.3368, 0.5925], ["N", 0.6672, 0.6677, 0.5919], ["N", 0.8359, 0.0034, 0.5914], ["N", 0.6665, 0.1637, 0.5916], ["N", 0.8313, 0.492, 0.5913], ["N", 0.9971, 0.8328, 0.5928], ["N", 0.0032, 0.3362, 0.5921], ["Ga", 0.1664, 0.6664, 0.5503], ["Ga", 0.3324, 0.9997, 0.549], ["Ga", 0.1659, 0.1676, 0.5499], ["Ga", 0.3324, 0.5002, 0.5501], ["Ga", 0.4989, 0.8323, 0.55], ["Ga", 0.5007, 0.3341, 0.5499], ["Ga", 0.6666, 0.6666, 0.5496], ["Ga", 0.8344, 0.0009, 0.5495], ["Ga", 0.667, 0.1665, 0.5496], ["Ga", 0.8334, 0.4982, 0.5495], ["Ga", 0.0001, 0.8339, 0.5501], ["Ga", 0.0011, 0.3342, 0.5501], ["N", 0.0, 0.5, 0.5358], ["N", 0.1667, 0.8333, 0.5358], ["N", 0.0, 0.0, 0.5358], ["N", 0.1667, 0.3333, 0.5358], ["N", 0.3333, 0.6667, 0.5358], ["N", 0.3333, 0.1667, 0.5358], ["N", 0.5, 0.5, 0.5358], ["N", 0.6667, 0.8333, 0.5358], ["N", 0.5, 0.0, 0.5358], ["N", 0.6667, 0.3333, 0.5358], ["N", 0.8333, 0.6667, 0.5358], ["N", 0.8333, 0.1667, 0.5358], ["Ga", 0.0, 0.5, 0.4936], ["Ga", 0.1667, 0.8333, 0.4936], ["Ga", 0.0, 0.0, 0.4936], ["Ga", 0.1667, 0.3333, 0.4936], ["Ga", 0.3333, 0.6667, 0.4936], ["Ga", 0.3333, 0.1667, 0.4936], ["Ga", 0.5, 0.5, 0.4936], ["Ga", 0.6667, 0.8333, 0.4936], ["Ga", 0.5, 0.0, 0.4936], ["Ga", 0.6667, 0.3333, 0.4936], ["Ga", 0.8333, 0.6667, 0.4936], ["Ga", 0.8333, 0.1667, 0.4936], ["N", 0.1667, 0.6667, 0.4798], ["N", 0.3333, 1.0, 0.4798], ["N", 0.1667, 0.1667, 0.4798], ["N", 0.3333, 0.5, 0.4798], ["N", 0.5, 0.8333, 0.4798], ["N", 0.5, 0.3333, 0.4798], ["N", 0.6667, 0.6667, 0.4798], ["N", 0.8333, 1.0, 0.4798], ["N", 0.6667, 0.1667, 0.4798], ["N", 0.8333, 0.5, 0.4798], ["N", 0.0, 0.8333, 0.4798], ["N", 1.0, 0.3333, 0.4798], ["Ga", 0.1667, 0.6667, 0.4375], ["Ga", 0.3333, 1.0, 0.4375], ["Ga", 0.1667, 0.1667, 0.4375], ["Ga", 0.3333, 0.5, 0.4375], ["Ga", 0.5, 0.8333, 0.4375], ["Ga", 0.5, 0.3333, 0.4375], ["Ga", 0.6667, 0.6667, 0.4375], ["Ga", 0.8333, 1.0, 0.4375], ["Ga", 0.6667, 0.1667, 0.4375], ["Ga", 0.8333, 0.5, 0.4375], ["Ga", 0.0, 0.8333, 0.4375], ["Ga", 1.0, 0.3333, 0.4375], ["N", 0.0, 0.5, 0.4237], ["N", 0.1667, 0.8333, 0.4237], ["N", 0.0, 0.0, 0.4237], ["N", 0.1667, 0.3333, 0.4237], ["N", 0.3333, 0.6667, 0.4237], ["N", 0.3333, 0.1667, 0.4237], ["N", 0.5, 0.5, 0.4237], ["N", 0.6667, 0.8333, 0.4237], ["N", 0.5, 0.0, 0.4237], ["N", 0.6667, 0.3333, 0.4237], ["N", 0.8333, 0.6667, 0.4237], ["N", 0.8333, 0.1667, 0.4237], ["Ga", 0.0, 0.5, 0.3814], ["Ga", 0.1667, 0.8333, 0.3814], ["Ga", 0.0, 0.0, 0.3814], ["Ga", 0.1667, 0.3333, 0.3814], ["Ga", 0.3333, 0.6667, 0.3814], ["Ga", 0.3333, 0.1667, 0.3814], ["Ga", 0.5, 0.5, 0.3814], ["Ga", 0.6667, 0.8333, 0.3814], ["Ga", 0.5, 0.0, 0.3814], ["Ga", 0.6667, 0.3333, 0.3814], ["Ga", 0.8333, 0.6667, 0.3814], ["Ga", 0.8333, 0.1667, 0.3814], ["N", 0.1667, 0.6667, 0.3676], ["N", 0.3333, 1.0, 0.3676], ["N", 0.1667, 0.1667, 0.3676], ["N", 0.3333, 0.5, 0.3676], ["N", 0.5, 0.8333, 0.3676], ["N", 0.5, 0.3333, 0.3676], ["N", 0.6667, 0.6667, 0.3676], ["N", 0.8333, 1.0, 0.3676], ["N", 0.6667, 0.1667, 0.3676], ["N", 0.8333, 0.5, 0.3676], ["N", 0.0, 0.8333, 0.3676], ["N", 1.0, 0.3333, 0.3676], ["H", 0.3333, 1.0, 0.3456], ["H", 0.1667, 0.1667, 0.3456], ["H", 0.3333, 0.5, 0.3456], ["H", 0.5, 0.8333, 0.3456], ["H", 0.6667, 0.6667, 0.3456], ["H", 0.6667, 0.1667, 0.3456], ["H", 0.8333, 0.5, 0.3456], ["H", 0.0, 0.8333, 0.3456], ["H", 1.0, 0.3333, 0.3456], ["Ga", 0.9985, 0.4967, 0.0013], ["Ga", 0.1634, 0.8278, 0.9994], ["Ga", 0.0023, 0.9937, 0.0006], ["Ga", 0.1674, 0.3286, 0.9981], ["Ga", 0.331, 0.6657, 0.0022], ["Ga", 0.3348, 0.166, 0.0008], ["Ga", 0.4966, 0.4945, 0.9991], ["Ga", 0.6643, 0.8295, 0.0], ["Ga", 0.5024, 0.9979, 0.0006], ["Ga", 0.6677, 0.3338, 0.9999], ["Ga", 0.8356, 0.6629, 0.0], ["Ga", 0.8335, 0.1618, 0.0005], ["N", 0.1647, 0.6651, 0.0147], ["N", 0.333, 0.996, 0.0128], ["N", 0.1668, 0.164, 0.0141], ["N", 0.3308, 0.4952, 0.0134], ["N", 0.5004, 0.8318, 0.015], ["N", 0.4986, 0.3318, 0.0141], ["N", 0.6649, 0.6618, 0.0126], ["N", 0.8338, 0.9943, 0.0137], ["N", 0.6692, 0.1672, 0.0137], ["N", 0.8335, 0.4973, 0.0151], ["N", 0.9998, 0.829, 0.0146], ["N", 0.0013, 0.3291, 0.0129], ["Ga", 0.1663, 0.667, 0.0564], ["Ga", 0.3331, 0.9992, 0.0556], ["Ga", 0.1668, 0.1668, 0.0559], ["Ga", 0.3329, 0.4986, 0.0557], ["Ga", 0.5005, 0.8335, 0.0565], ["Ga", 0.5, 0.3335, 0.056], ["Ga", 0.6665, 0.6658, 0.0554], ["Ga", 0.8334, 0.999, 0.0559], ["Ga", 0.6673, 0.1674, 0.0559], ["Ga", 0.8333, 0.4998, 0.0563], ["Ga", 0.0, 0.8326, 0.0562], ["Ga", 0.0007, 0.3328, 0.0556], ["N", 0.0, 0.5, 0.0699], ["N", 0.1667, 0.8333, 0.0699], ["N", 0.0, 0.0, 0.0699], ["N", 0.1667, 0.3333, 0.0699], ["N", 0.3333, 0.6667, 0.0699], ["N", 0.3333, 0.1667, 0.0699], ["N", 0.5, 0.5, 0.0699], ["N", 0.6667, 0.8333, 0.0699], ["N", 0.5, 0.0, 0.0699], ["N", 0.6667, 0.3333, 0.0699], ["N", 0.8333, 0.6667, 0.0699], ["N", 0.8333, 0.1667, 0.0699], ["Ga", 0.0, 0.5, 0.1121], ["Ga", 0.1667, 0.8333, 0.1121], ["Ga", 0.0, 0.0, 0.1121], ["Ga", 0.1667, 0.3333, 0.1121], ["Ga", 0.3333, 0.6667, 0.1121], ["Ga", 0.3333, 0.1667, 0.1121], ["Ga", 0.5, 0.5, 0.1121], ["Ga", 0.6667, 0.8333, 0.1121], ["Ga", 0.5, 0.0, 0.1121], ["Ga", 0.6667, 0.3333, 0.1121], ["Ga", 0.8333, 0.6667, 0.1121], ["Ga", 0.8333, 0.1667, 0.1121], ["N", 0.1667, 0.6667, 0.126], ["N", 0.3333, 1.0, 0.126], ["N", 0.1667, 0.1667, 0.126], ["N", 0.3333, 0.5, 0.126], ["N", 0.5, 0.8333, 0.126], ["N", 0.5, 0.3333, 0.126], ["N", 0.6667, 0.6667, 0.126], ["N", 0.8333, 1.0, 0.126], ["N", 0.6667, 0.1667, 0.126], ["N", 0.8333, 0.5, 0.126], ["N", 0.0, 0.8333, 0.126], ["N", 1.0, 0.3333, 0.126], ["Ga", 0.1667, 0.6667, 0.1682], ["Ga", 0.3333, 1.0, 0.1682], ["Ga", 0.1667, 0.1667, 0.1682], ["Ga", 0.3333, 0.5, 0.1682], ["Ga", 0.5, 0.8333, 0.1682], ["Ga", 0.5, 0.3333, 0.1682], ["Ga", 0.6667, 0.6667, 0.1682], ["Ga", 0.8333, 1.0, 0.1682], ["Ga", 0.6667, 0.1667, 0.1682], ["Ga", 0.8333, 0.5, 0.1682], ["Ga", 0.0, 0.8333, 0.1682], ["Ga", 1.0, 0.3333, 0.1682], ["N", 0.0, 0.5, 0.182], ["N", 0.1667, 0.8333, 0.182], ["N", 0.0, 0.0, 0.182], ["N", 0.1667, 0.3333, 0.182], ["N", 0.3333, 0.6667, 0.182], ["N", 0.3333, 0.1667, 0.182], ["N", 0.5, 0.5, 0.182], ["N", 0.6667, 0.8333, 0.182], ["N", 0.5, 0.0, 0.182], ["N", 0.6667, 0.3333, 0.182], ["N", 0.8333, 0.6667, 0.182], ["N", 0.8333, 0.1667, 0.182], ["Ga", 0.0, 0.5, 0.2243], ["Ga", 0.1667, 0.8333, 0.2243], ["Ga", 0.0, 0.0, 0.2243], ["Ga", 0.1667, 0.3333, 0.2243], ["Ga", 0.3333, 0.6667, 0.2243], ["Ga", 0.3333, 0.1667, 0.2243], ["Ga", 0.5, 0.5, 0.2243], ["Ga", 0.6667, 0.8333, 0.2243], ["Ga", 0.5, 0.0, 0.2243], ["Ga", 0.6667, 0.3333, 0.2243], ["Ga", 0.8333, 0.6667, 0.2243], ["Ga", 0.8333, 0.1667, 0.2243], ["N", 0.1667, 0.6667, 0.2381], ["N", 0.3333, 1.0, 0.2381], ["N", 0.1667, 0.1667, 0.2381], ["N", 0.3333, 0.5, 0.2381], ["N", 0.5, 0.8333, 0.2381], ["N", 0.5, 0.3333, 0.2381], ["N", 0.6667, 0.6667, 0.2381], ["N", 0.8333, 1.0, 0.2381], ["N", 0.6667, 0.1667, 0.2381], ["N", 0.8333, 0.5, 0.2381], ["N", 0.0, 0.8333, 0.2381], ["N", 1.0, 0.3333, 0.2381], ["H", 0.3333, 1.0, 0.2601], ["H", 0.1667, 0.1667, 0.2601], ["H", 0.3333, 0.5, 0.2601], ["H", 0.5, 0.8333, 0.2601], ["H", 0.6667, 0.6667, 0.2601], ["H", 0.6667, 0.1667, 0.2601], ["H", 0.8333, 0.5, 0.2601], ["H", 0.0, 0.8333, 0.2601], ["H", 1.0, 0.3333, 0.2601], ["O", 0.8734, 0.8257, 0.6862], ["O", 0.3127, 0.1637, 0.6427], ["O", 0.8922, 0.2015, 0.8296], ["Zr", 0.0147, 0.1224, 0.7314], ["O", 0.4776, 0.4122, 0.7555], ["Zr", 0.1079, 0.4727, 0.8885], ["O", 0.8649, 0.5527, 0.9132], ["O", 0.0312, 0.9949, 0.9609], ["Ti", 0.2216, 0.0092, 0.9398], ["O", 0.4402, 0.8549, 0.7528], ["O", 0.417, 0.1246, 0.8659], ["O", 0.6737, 0.1081, 0.9082], ["Ti", 0.0131, 0.6388, 0.9388], ["O", 0.3364, 0.673, 0.9632], ["Ti", 0.0194, 0.3477, 0.6691], ["O", 0.9595, 0.6168, 0.6946], ["Ti", 0.4896, 0.3025, 0.8716], ["O", 0.5374, 0.8383, 0.9093], ["Zr", 0.582, 0.8899, 0.7191], ["O", 0.4015, 0.4061, 0.7005], ["Zr", 0.3584, 0.2263, 0.7252], ["O", 0.9807, 0.9227, 0.7436], ["O", 0.829, 0.9931, 0.9099], ["O", 0.6552, 0.294, 0.6462], ["O", 0.16, 0.835, 0.6459], ["O", 0.1303, 0.6296, 0.91], ["O", 0.2896, 0.6128, 0.788], ["Zr", 0.2664, 0.6742, 0.7466], ["O", 0.1426, 0.8559, 0.7011], ["O", 0.5451, 0.0117, 0.9617], ["O", 0.2279, 0.5343, 0.8522], ["O", 0.3869, 0.0997, 0.692], ["O", 0.548, 0.6947, 0.6942], ["Zr", 0.3652, 0.7623, 0.821], ["Zr", 0.4709, 0.9964, 0.8857], ["Zr", 0.8909, 0.568, 0.7722], ["O", 0.5255, 0.6632, 0.8573], ["O", 0.7988, 0.9797, 0.7153], ["O", 0.6642, 0.3678, 0.9622], ["Ti", 0.3716, 0.4944, 0.8502], ["O", 0.9057, 0.4268, 0.8024], ["Zr", 0.8416, 0.0195, 0.6711], ["O", 0.8502, 0.6978, 0.7957], ["O", 0.3467, 0.3441, 0.8723], ["O", 0.181, 0.3733, 0.6476], ["Zr", 0.571, 0.5661, 0.7272], ["Zr", 0.1871, 0.0199, 0.6688], ["O", 0.6807, 0.1522, 0.7996], ["Ti", 0.7316, 0.0159, 0.8182], ["O", 0.9251, 0.2408, 0.7499], ["Zr", 0.7872, 0.4471, 0.6755], ["O", 0.0033, 0.5095, 0.9619], ["O", 0.0745, 0.653, 0.7541], ["Ti", 0.9581, 0.772, 0.7122], ["Ti", 0.9394, 0.2761, 0.7903], ["O", 0.7071, 0.856, 0.6439], ["O", 0.6419, 0.8268, 0.96], ["Zr", 0.0016, 0.1258, 0.9361], ["Zr", 0.3293, 0.3314, 0.9266], ["O", 0.6388, 0.0802, 0.7408], ["Zr", 0.7645, 0.3106, 0.8355], ["Zr", 0.666, 0.7996, 0.8847], ["O", 0.3303, 0.9809, 0.916], ["Zr", 0.6966, 0.5126, 0.9345], ["O", 0.3068, 0.6657, 0.648], ["Zr", 0.3443, 0.5351, 0.6773], ["O", 0.7743, 0.9577, 0.8546], ["O", 0.334, 0.7514, 0.7037], ["O", 0.166, 0.1119, 0.7054], ["O", 0.1515, 0.4985, 0.692], ["O", 0.9025, 0.366, 0.8699], ["O", 0.1786, 0.1291, 0.9159], ["O", 0.6409, 0.2822, 0.7025], ["O", 0.5169, 0.3468, 0.9108], ["O", 0.3461, 0.5485, 0.7382], ["Ti", 0.6688, 0.9985, 0.9406], ["O", 0.7934, 0.5999, 0.6423], ["O", 0.3373, 0.1654, 0.9603], ["O", 0.3373, 0.9004, 0.8018], ["O", 0.4796, 0.4937, 0.9574], ["O", 0.1671, 0.2995, 0.9578], ["O", 0.3814, 0.8352, 0.8612], ["O", 0.1139, 0.339, 0.7937], ["O", 0.8803, 0.3421, 0.6952], ["O", 0.9866, 0.489, 0.6475], ["O", 0.3106, 0.4967, 0.9118], ["O", 0.4106, 0.1317, 0.7563], ["O", 0.807, 0.6541, 0.7412], ["O", 0.6558, 0.1152, 0.855], ["Zr", 0.494, 0.0371, 0.7753], ["Zr", 0.3105, 0.4296, 0.7752], ["O", 0.8701, 0.1835, 0.6449], ["O", 0.0231, 0.2666, 0.9021], ["O", 0.646, 0.6579, 0.9126], ["O", 0.6414, 0.3852, 0.848], ["O", 0.0024, 0.1963, 0.6917], ["Zr", 0.6841, 0.6747, 0.6627], ["Ti", 0.5423, 0.1249, 0.6718], ["Ti", 0.764, 0.2598, 0.7282], ["O", 0.3973, 0.4535, 0.8149], ["O", 0.7679, 0.3834, 0.7528], ["O", 0.6789, 0.5395, 0.6933], ["O", 0.853, 0.6603, 0.9607], ["O", 0.839, 0.0043, 0.7892], ["O", 0.4913, 0.5452, 0.6446], ["Zr", 0.1646, 0.6978, 0.6765], ["O", 0.0103, 0.0173, 0.647], ["O", 0.1456, 0.8261, 0.9585], ["O", 0.6322, 0.0219, 0.6844], ["O", 0.467, 0.0095, 0.6425], ["Zr", 0.4619, 0.6618, 0.9374], ["Zr", 0.8342, 0.1464, 0.8792], ["Zr", 0.8158, 0.82, 0.7699], ["O", 0.8397, 0.1277, 0.9604], ["O", 0.5645, 0.8642, 0.81], ["O", 0.2042, 0.2421, 0.7519], ["O", 0.6303, 0.7521, 0.7497]]}, "structure_after_r2scan": {"lattice_angstrom": [[9.567, 5.524, 0.0], [-9.567, 5.524, 0.0], [0.0, 0.0, 46.321]], "sites_fractional": [["Ga", 0.9997, 0.5013, 0.6064], ["Ga", 0.1677, 0.8373, 0.605], ["Ga", 0.0025, 0.0061, 0.6066], ["Ga", 0.1704, 0.3391, 0.6073], ["Ga", 0.3307, 0.6686, 0.6075], ["Ga", 0.333, 0.1697, 0.6042], ["Ga", 0.4975, 0.5057, 0.606], ["Ga", 0.6709, 0.8407, 0.6042], ["Ga", 0.4966, 0.0014, 0.6044], ["Ga", 0.6643, 0.3297, 0.6063], ["Ga", 0.8337, 0.6611, 0.6036], ["Ga", 0.8377, 0.1727, 0.6051], ["N", 0.165, 0.6687, 0.5923], ["N", 0.3312, 0.0021, 0.5903], ["N", 0.1659, 0.1724, 0.5917], ["N", 0.3328, 0.5045, 0.5919], ["N", 0.4995, 0.8338, 0.5927], ["N", 0.5025, 0.3397, 0.5927], ["N", 0.6685, 0.6702, 0.5919], ["N", 0.8374, 0.0062, 0.5914], ["N", 0.6678, 0.1663, 0.5917], ["N", 0.8321, 0.4942, 0.5913], ["N", 0.9981, 0.8352, 0.5925], ["N", 0.0043, 0.3386, 0.5921], ["Ga", 0.1664, 0.6666, 0.5501], ["Ga", 0.3328, 0.0001, 0.549], ["Ga", 0.1661, 0.1679, 0.5499], ["Ga", 0.3327, 0.5003, 0.55], ["Ga", 0.4993, 0.8328, 0.5501], ["Ga", 0.5008, 0.3347, 0.5501], ["Ga", 0.6665, 0.6668, 0.5497], ["Ga", 0.8346, 0.0013, 0.5496], ["Ga", 0.6672, 0.1668, 0.5497], ["Ga", 0.8334, 0.4984, 0.5495], ["Ga", 0.0001, 0.8343, 0.55], ["Ga", 0.0013, 0.3344, 0.5501], ["N", 0.0, 0.5, 0.5358], ["N", 0.1667, 0.8333, 0.5358], ["N", 0.0, 0.0, 0.5358], ["N", 0.1667, 0.3333, 0.5358], ["N", 0.3333, 0.6667, 0.5358], ["N", 0.3333, 0.1667, 0.5358], ["N", 0.5, 0.5, 0.5358], ["N", 0.6667, 0.8333, 0.5358], ["N", 0.5, 0.0, 0.5358], ["N", 0.6667, 0.3333, 0.5358], ["N", 0.8333, 0.6667, 0.5358], ["N", 0.8333, 0.1667, 0.5358], ["Ga", 0.0, 0.5, 0.4936], ["Ga", 0.1667, 0.8333, 0.4936], ["Ga", 0.0, 0.0, 0.4936], ["Ga", 0.1667, 0.3333, 0.4936], ["Ga", 0.3333, 0.6667, 0.4936], ["Ga", 0.3333, 0.1667, 0.4936], ["Ga", 0.5, 0.5, 0.4936], ["Ga", 0.6667, 0.8333, 0.4936], ["Ga", 0.5, 0.0, 0.4936], ["Ga", 0.6667, 0.3333, 0.4936], ["Ga", 0.8333, 0.6667, 0.4936], ["Ga", 0.8333, 0.1667, 0.4936], ["N", 0.1667, 0.6667, 0.4798], ["N", 0.3333, 1.0, 0.4798], ["N", 0.1667, 0.1667, 0.4798], ["N", 0.3333, 0.5, 0.4798], ["N", 0.5, 0.8333, 0.4798], ["N", 0.5, 0.3333, 0.4798], ["N", 0.6667, 0.6667, 0.4798], ["N", 0.8333, 1.0, 0.4798], ["N", 0.6667, 0.1667, 0.4798], ["N", 0.8333, 0.5, 0.4798], ["N", 0.0, 0.8333, 0.4798], ["N", 1.0, 0.3333, 0.4798], ["Ga", 0.1667, 0.6667, 0.4375], ["Ga", 0.3333, 1.0, 0.4375], ["Ga", 0.1667, 0.1667, 0.4375], ["Ga", 0.3333, 0.5, 0.4375], ["Ga", 0.5, 0.8333, 0.4375], ["Ga", 0.5, 0.3333, 0.4375], ["Ga", 0.6667, 0.6667, 0.4375], ["Ga", 0.8333, 1.0, 0.4375], ["Ga", 0.6667, 0.1667, 0.4375], ["Ga", 0.8333, 0.5, 0.4375], ["Ga", 0.0, 0.8333, 0.4375], ["Ga", 1.0, 0.3333, 0.4375], ["N", 0.0, 0.5, 0.4237], ["N", 0.1667, 0.8333, 0.4237], ["N", 0.0, 0.0, 0.4237], ["N", 0.1667, 0.3333, 0.4237], ["N", 0.3333, 0.6667, 0.4237], ["N", 0.3333, 0.1667, 0.4237], ["N", 0.5, 0.5, 0.4237], ["N", 0.6667, 0.8333, 0.4237], ["N", 0.5, 0.0, 0.4237], ["N", 0.6667, 0.3333, 0.4237], ["N", 0.8333, 0.6667, 0.4237], ["N", 0.8333, 0.1667, 0.4237], ["Ga", 0.0, 0.5, 0.3814], ["Ga", 0.1667, 0.8333, 0.3814], ["Ga", 0.0, 0.0, 0.3814], ["Ga", 0.1667, 0.3333, 0.3814], ["Ga", 0.3333, 0.6667, 0.3814], ["Ga", 0.3333, 0.1667, 0.3814], ["Ga", 0.5, 0.5, 0.3814], ["Ga", 0.6667, 0.8333, 0.3814], ["Ga", 0.5, 0.0, 0.3814], ["Ga", 0.6667, 0.3333, 0.3814], ["Ga", 0.8333, 0.6667, 0.3814], ["Ga", 0.8333, 0.1667, 0.3814], ["N", 0.1667, 0.6667, 0.3676], ["N", 0.3333, 1.0, 0.3676], ["N", 0.1667, 0.1667, 0.3676], ["N", 0.3333, 0.5, 0.3676], ["N", 0.5, 0.8333, 0.3676], ["N", 0.5, 0.3333, 0.3676], ["N", 0.6667, 0.6667, 0.3676], ["N", 0.8333, 1.0, 0.3676], ["N", 0.6667, 0.1667, 0.3676], ["N", 0.8333, 0.5, 0.3676], ["N", 0.0, 0.8333, 0.3676], ["N", 1.0, 0.3333, 0.3676], ["H", 0.3333, 1.0, 0.3456], ["H", 0.1667, 0.1667, 0.3456], ["H", 0.3333, 0.5, 0.3456], ["H", 0.5, 0.8333, 0.3456], ["H", 0.6667, 0.6667, 0.3456], ["H", 0.6667, 0.1667, 0.3456], ["H", 0.8333, 0.5, 0.3456], ["H", 0.0, 0.8333, 0.3456], ["H", 1.0, 0.3333, 0.3456], ["Ga", 0.9982, 0.4971, 0.0012], ["Ga", 0.1632, 0.8281, 0.999], ["Ga", 0.0025, 0.9946, 0.0004], ["Ga", 0.167, 0.3293, 0.9992], ["Ga", 0.3317, 0.6662, 0.0016], ["Ga", 0.3349, 0.1661, 0.0013], ["Ga", 0.4974, 0.4965, 0.9999], ["Ga", 0.6644, 0.8305, 0.0], ["Ga", 0.5027, 0.9987, 0.0005], ["Ga", 0.6673, 0.3346, 0.9993], ["Ga", 0.836, 0.6638, 0.9998], ["Ga", 0.8336, 0.1626, 0.0004], ["N", 0.165, 0.6656, 0.0142], ["N", 0.3328, 0.996, 0.0127], ["N", 0.167, 0.1641, 0.0143], ["N", 0.3312, 0.4965, 0.0137], ["N", 0.5003, 0.8325, 0.0149], ["N", 0.4991, 0.3325, 0.0142], ["N", 0.6662, 0.6635, 0.0127], ["N", 0.8343, 0.9953, 0.0136], ["N", 0.6694, 0.1681, 0.0135], ["N", 0.8332, 0.4977, 0.0148], ["N", 0.0005, 0.8298, 0.0144], ["N", 0.0008, 0.3299, 0.0131], ["Ga", 0.1663, 0.6671, 0.0562], ["Ga", 0.333, 0.9989, 0.0556], ["Ga", 0.1666, 0.1666, 0.0561], ["Ga", 0.333, 0.4991, 0.0559], ["Ga", 0.5004, 0.8335, 0.0564], ["Ga", 0.5003, 0.3336, 0.0561], ["Ga", 0.6668, 0.6663, 0.0555], ["Ga", 0.8335, 0.9991, 0.0559], ["Ga", 0.6673, 0.1676, 0.0558], ["Ga", 0.8331, 0.4998, 0.0562], ["Ga", 0.0001, 0.8327, 0.0561], ["Ga", 0.0004, 0.3329, 0.0558], ["N", 0.0, 0.5, 0.0699], ["N", 0.1667, 0.8333, 0.0699], ["N", 0.0, 0.0, 0.0699], ["N", 0.1667, 0.3333, 0.0699], ["N", 0.3333, 0.6667, 0.0699], ["N", 0.3333, 0.1667, 0.0699], ["N", 0.5, 0.5, 0.0699], ["N", 0.6667, 0.8333, 0.0699], ["N", 0.5, 0.0, 0.0699], ["N", 0.6667, 0.3333, 0.0699], ["N", 0.8333, 0.6667, 0.0699], ["N", 0.8333, 0.1667, 0.0699], ["Ga", 0.0, 0.5, 0.1121], ["Ga", 0.1667, 0.8333, 0.1121], ["Ga", 0.0, 0.0, 0.1121], ["Ga", 0.1667, 0.3333, 0.1121], ["Ga", 0.3333, 0.6667, 0.1121], ["Ga", 0.3333, 0.1667, 0.1121], ["Ga", 0.5, 0.5, 0.1121], ["Ga", 0.6667, 0.8333, 0.1121], ["Ga", 0.5, 0.0, 0.1121], ["Ga", 0.6667, 0.3333, 0.1121], ["Ga", 0.8333, 0.6667, 0.1121], ["Ga", 0.8333, 0.1667, 0.1121], ["N", 0.1667, 0.6667, 0.126], ["N", 0.3333, 1.0, 0.126], ["N", 0.1667, 0.1667, 0.126], ["N", 0.3333, 0.5, 0.126], ["N", 0.5, 0.8333, 0.126], ["N", 0.5, 0.3333, 0.126], ["N", 0.6667, 0.6667, 0.126], ["N", 0.8333, 1.0, 0.126], ["N", 0.6667, 0.1667, 0.126], ["N", 0.8333, 0.5, 0.126], ["N", 0.0, 0.8333, 0.126], ["N", 1.0, 0.3333, 0.126], ["Ga", 0.1667, 0.6667, 0.1682], ["Ga", 0.3333, 1.0, 0.1682], ["Ga", 0.1667, 0.1667, 0.1682], ["Ga", 0.3333, 0.5, 0.1682], ["Ga", 0.5, 0.8333, 0.1682], ["Ga", 0.5, 0.3333, 0.1682], ["Ga", 0.6667, 0.6667, 0.1682], ["Ga", 0.8333, 1.0, 0.1682], ["Ga", 0.6667, 0.1667, 0.1682], ["Ga", 0.8333, 0.5, 0.1682], ["Ga", 0.0, 0.8333, 0.1682], ["Ga", 1.0, 0.3333, 0.1682], ["N", 0.0, 0.5, 0.182], ["N", 0.1667, 0.8333, 0.182], ["N", 0.0, 0.0, 0.182], ["N", 0.1667, 0.3333, 0.182], ["N", 0.3333, 0.6667, 0.182], ["N", 0.3333, 0.1667, 0.182], ["N", 0.5, 0.5, 0.182], ["N", 0.6667, 0.8333, 0.182], ["N", 0.5, 0.0, 0.182], ["N", 0.6667, 0.3333, 0.182], ["N", 0.8333, 0.6667, 0.182], ["N", 0.8333, 0.1667, 0.182], ["Ga", 0.0, 0.5, 0.2243], ["Ga", 0.1667, 0.8333, 0.2243], ["Ga", 0.0, 0.0, 0.2243], ["Ga", 0.1667, 0.3333, 0.2243], ["Ga", 0.3333, 0.6667, 0.2243], ["Ga", 0.3333, 0.1667, 0.2243], ["Ga", 0.5, 0.5, 0.2243], ["Ga", 0.6667, 0.8333, 0.2243], ["Ga", 0.5, 0.0, 0.2243], ["Ga", 0.6667, 0.3333, 0.2243], ["Ga", 0.8333, 0.6667, 0.2243], ["Ga", 0.8333, 0.1667, 0.2243], ["N", 0.1667, 0.6667, 0.2381], ["N", 0.3333, 1.0, 0.2381], ["N", 0.1667, 0.1667, 0.2381], ["N", 0.3333, 0.5, 0.2381], ["N", 0.5, 0.8333, 0.2381], ["N", 0.5, 0.3333, 0.2381], ["N", 0.6667, 0.6667, 0.2381], ["N", 0.8333, 1.0, 0.2381], ["N", 0.6667, 0.1667, 0.2381], ["N", 0.8333, 0.5, 0.2381], ["N", 0.0, 0.8333, 0.2381], ["N", 1.0, 0.3333, 0.2381], ["H", 0.3333, 1.0, 0.2601], ["H", 0.1667, 0.1667, 0.2601], ["H", 0.3333, 0.5, 0.2601], ["H", 0.5, 0.8333, 0.2601], ["H", 0.6667, 0.6667, 0.2601], ["H", 0.6667, 0.1667, 0.2601], ["H", 0.8333, 0.5, 0.2601], ["H", 0.0, 0.8333, 0.2601], ["H", 1.0, 0.3333, 0.2601], ["O", 0.883, 0.8303, 0.6872], ["O", 0.3156, 0.1653, 0.6427], ["O", 0.8935, 0.2074, 0.8285], ["Zr", 0.0203, 0.129, 0.7313], ["O", 0.4808, 0.4261, 0.7546], ["Zr", 0.1232, 0.4756, 0.8874], ["O", 0.865, 0.5529, 0.9128], ["O", 0.0316, 0.9967, 0.9607], ["Ti", 0.2217, 0.0092, 0.9397], ["O", 0.436, 0.8693, 0.7506], ["O", 0.4209, 0.1351, 0.866], ["O", 0.6758, 0.1094, 0.9084], ["Ti", 0.0133, 0.6358, 0.9383], ["O", 0.3386, 0.6702, 0.9627], ["Ti", 0.0259, 0.3542, 0.6688], ["O", 0.9633, 0.6242, 0.6937], ["Ti", 0.4919, 0.3153, 0.8695], ["O", 0.5422, 0.8397, 0.9088], ["Zr", 0.5872, 0.8988, 0.7193], ["O", 0.4062, 0.4189, 0.7001], ["Zr", 0.363, 0.2394, 0.7245], ["O", 0.9829, 0.9311, 0.7449], ["O", 0.8354, 0.9975, 0.9097], ["O", 0.6592, 0.3003, 0.6462], ["O", 0.1611, 0.8401, 0.645], ["O", 0.1311, 0.624, 0.9098], ["O", 0.2725, 0.6257, 0.7848], ["Zr", 0.2629, 0.6908, 0.744], ["O", 0.1521, 0.8604, 0.7007], ["O", 0.5409, 0.0117, 0.9615], ["O", 0.2465, 0.5549, 0.8513], ["O", 0.39, 0.1086, 0.6918], ["O", 0.5589, 0.7073, 0.6942], ["Zr", 0.3534, 0.7738, 0.819], ["Zr", 0.4755, 0.0077, 0.8849], ["Zr", 0.8945, 0.5758, 0.7719], ["O", 0.5495, 0.6705, 0.8586], ["O", 0.8054, 0.9893, 0.7146], ["O", 0.6609, 0.3646, 0.9613], ["Ti", 0.3934, 0.5202, 0.845], ["O", 0.9183, 0.4396, 0.8022], ["Zr", 0.8481, 0.0272, 0.6708], ["O", 0.8557, 0.7024, 0.7963], ["O", 0.3558, 0.3528, 0.8597], ["O", 0.1815, 0.3785, 0.6471], ["Zr", 0.5818, 0.5795, 0.7271], ["Zr", 0.1895, 0.0235, 0.6688], ["O", 0.6783, 0.1641, 0.8008], ["Ti", 0.7261, 0.0237, 0.8181], ["O", 0.9364, 0.2475, 0.7518], ["Zr", 0.7913, 0.4522, 0.6755], ["O", 0.0008, 0.5067, 0.9617], ["O", 0.0703, 0.6739, 0.7507], ["Ti", 0.9685, 0.7773, 0.7132], ["Ti", 0.9579, 0.2918, 0.7915], ["O", 0.7138, 0.8625, 0.6439], ["O", 0.6414, 0.8292, 0.9601], ["Zr", 0.0017, 0.1285, 0.936], ["Zr", 0.3315, 0.33, 0.931], ["O", 0.649, 0.0873, 0.7425], ["Zr", 0.7737, 0.3243, 0.8353], ["Zr", 0.6818, 0.8082, 0.8861], ["O", 0.3306, 0.9849, 0.9155], ["Zr", 0.6971, 0.5136, 0.9343], ["O", 0.3078, 0.6701, 0.6469], ["Zr", 0.3528, 0.5537, 0.6785], ["O", 0.7676, 0.9675, 0.8549], ["O", 0.3407, 0.7543, 0.7009], ["O", 0.1684, 0.1145, 0.7056], ["O", 0.1542, 0.5069, 0.6914], ["O", 0.918, 0.3751, 0.8688], ["O", 0.1826, 0.1345, 0.9166], ["O", 0.6448, 0.2872, 0.7027], ["O", 0.5106, 0.361, 0.9089], ["O", 0.3471, 0.5651, 0.7362], ["Ti", 0.6666, 0.9993, 0.9411], ["O", 0.7988, 0.6066, 0.6423], ["O", 0.3381, 0.1659, 0.9607], ["O", 0.3284, 0.9131, 0.8], ["O", 0.4819, 0.4958, 0.9586], ["O", 0.1654, 0.3004, 0.9592], ["O", 0.3852, 0.8498, 0.8596], ["O", 0.1312, 0.348, 0.7965], ["O", 0.8856, 0.3497, 0.6956], ["O", 0.99, 0.4955, 0.6472], ["O", 0.3162, 0.4895, 0.9116], ["O", 0.4219, 0.1496, 0.7555], ["O", 0.8064, 0.6591, 0.7415], ["O", 0.6629, 0.1336, 0.8558], ["Zr", 0.4966, 0.0491, 0.7753], ["Zr", 0.3139, 0.4497, 0.7725], ["O", 0.8719, 0.1888, 0.6449], ["O", 0.027, 0.2693, 0.9023], ["O", 0.6525, 0.6647, 0.9149], ["O", 0.6508, 0.3977, 0.8478], ["O", 0.0085, 0.2044, 0.6914], ["Zr", 0.6908, 0.6814, 0.6628], ["Ti", 0.5444, 0.1321, 0.6719], ["Ti", 0.7678, 0.2649, 0.728], ["O", 0.4325, 0.5211, 0.8083], ["O", 0.7753, 0.3904, 0.7525], ["O", 0.6829, 0.5442, 0.6931], ["O", 0.8529, 0.6592, 0.9606], ["O", 0.8302, 0.9971, 0.7912], ["O", 0.4975, 0.5564, 0.6448], ["Zr", 0.1661, 0.7018, 0.6746], ["O", 0.0135, 0.0221, 0.6469], ["O", 0.146, 0.8256, 0.958], ["O", 0.6347, 0.0315, 0.6853], ["O", 0.4725, 0.0147, 0.6426], ["Zr", 0.4647, 0.6627, 0.9363], ["Zr", 0.8367, 0.1543, 0.8791], ["Zr", 0.8184, 0.8248, 0.7709], ["O", 0.8388, 0.1285, 0.9604], ["O", 0.5529, 0.8804, 0.8083], ["O", 0.2107, 0.2572, 0.7505], ["O", 0.6354, 0.7635, 0.7496]]}, "definitions": "The barrier for holes is the channel's valence edge less the insulator's, and that for electrons is the insulator's conduction edge less the channel's. By our own rule, the glass's valence edge passes over one filled level for every 20 anions, which in oxides usually puts it 0.2 to 0.7 eV under the highest, and with nitrogen can put it further. Its conduction edge passes over up to as many empty levels that are spread over fewer than ten atoms.", "run_times": ["r²SCAN and HSE06 on the channel's crystal (4 atoms): 11 s on 16 vCPUs (Intel Xeon).", "melt, quench and vibrations of the glass with PET-MAD, 6 runs (99 atoms): 1,515 to 1,631 s each on 4 vCPUs (AMD EPYC).", "r²SCAN relaxation of the glass in the DFT code, 6 runs (99 atoms): 95 to 451 s each on 16 vCPUs (AMD EPYC, Intel Xeon).", "levels of the glass in the DFT code, once with HSE06 and twice with dielectric-dependent PBE0, 6 runs (99 atoms): 178 to 382 s each on 16 vCPUs (AMD EPYC, Intel Xeon).", "melt and quench of the insulator on the channel with PET-MAD, 10 runs (285 atoms): 731 to 1,541 s each on 16 vCPUs (AMD EPYC, Intel Xeon).", "r²SCAN relaxation of the stack in the DFT code, 10 runs (375 atoms): 369 to 845 s each on 16 vCPUs (AMD EPYC, Intel Xeon)."]}